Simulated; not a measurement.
{"formula": "La2Y3Sn2", "space_group": "C2/m", "property": "orbital make-up of the electronic states", "method": {"name": "r²SCAN, with Löwdin's projections of the states", "program": "our DFT code", "known_error": "In our tests on 61 crystals, our DFT code and VASP agreed within 0.05 eV on a centre and 1 point on a share nine times in ten, but another choice of orbitals often changes a share by 10 to 60% of itself, and typically moves a centre by 0.1 eV, or by 0.3 for an early metal's d and 0.7 for a metal's p."}, "notes": ["Our DFT code projects the states on free atoms' orbitals, made orthogonal by Löwdin's method, and our own script averages over energy, so counts and shares are approximate.", "A shell's centre is the mean energy of the middle 80% of its filled states, over all its element's atoms, and its marks are the means around their 10% and 90% points. Its count includes its share of the bonds, so a formally empty shell has one too.", "Energies are from the Fermi level, and states are counted down to −12 eV, or −17 for La 5d, Y 4d, Sn 5s and Sn 5p. A shell may have gaps between its marks, so its centre is a mean and needn't be a level. Weight in a distant band can pull a mark far out, and the centre too.", "Densities of states are of both spins, and are converged to about 5%, except beside narrow peaks and in dips. Those at the Fermi level are averaged over about 0.1 eV, so beside a steep edge they take in its tail.", "The rest of the states lies in shells that aren't named, such as most elements' outer s, or in no orbital, as between the atoms. Most metals' empty p shells aren't projected on, so their neighbours' counts and shares take in part of that weight.", "The d shells of La and Y are wide enough to take in part of the neighbours' states, so their weight in the filled states and at the Fermi level can be too high.", "The f shell of La is empty in the free atom, so its count is mixed in from other states, and its weight in the filled states and at the Fermi level depends much on the projection.", "These states are calculated without spin–orbit coupling, which would split Sn 5p.", "The remaining notes are on the crystal's structure and ground state.", "r²SCAN can give a metal moments that are too large, or that the real one lacks, and can choose the wrong order."], "structure": {"cell": {"a": 12.574, "b": 4.48, "c": 8.966, "beta": 112.98}, "sites": [["La", "4i", 0.3532, 0, 0.197], ["Y", "2a", 0, 0, 0], ["Y", "4i", 0.1241, 0, 0.4428], ["Sn", "4i", 0.3402, 0, 0.785]], "relaxed_in": "r²SCAN", "starting_structure": "a calculated one from the Alexandria database"}, "values": {"filled_shells": {"La 5d": {"electrons_per_atom": 2.1, "centre_eV": -1.24, "lower_mark_eV": -3.9, "upper_mark_eV": -0.3}, "La 4f": {"electrons_per_atom": 0.1, "centre_eV": -0.97, "lower_mark_eV": -2.7, "upper_mark_eV": -0.2}, "Y 4d": {"electrons_per_atom": 1.9, "centre_eV": -1.32, "lower_mark_eV": -4.4, "upper_mark_eV": -0.3}, "Sn 5s": {"electrons_per_atom": 1.3, "centre_eV": -7.29, "lower_mark_eV": -7.7, "upper_mark_eV": -6.1}, "Sn 5p": {"electrons_per_atom": 3.2, "centre_eV": -1.91, "lower_mark_eV": -3.1, "upper_mark_eV": -0.8}}, "states_at_the_fermi_level_per_eV_per_atom": 0.54, "mean_states_per_eV_per_atom_in_ranges_from_the_fermi_level": {"−1.5 to 0 eV": 0.91, "−0.3 to 0 eV": 0.55, "0 to 0.3 eV": 0.69, "0 to 1.5 eV": 1.15}, "shares_at_the_fermi_level_percent": {"Y 4d": 54, "La 5d": 30, "Sn 5p": 5, "La 4f": 3, "the rest": 8}, "states_at_the_fermi_level_per_eV_per_atom_of_its_element": {"La 5d": 0.57, "La 4f": 0.061, "Y 4d": 0.67, "Sn 5s": 0.006, "Sn 5p": 0.087}}, "ground_state": {"method": "r²SCAN", "program": "our DFT code", "energy_above_hull_meV_per_atom": 45, "magnetic_order": "antiferromagnetic"}, "notes_on_the_results": {"notes": ["Within 1.5 eV of the Fermi level the density of states, per eV and atom and averaged over about 0.1 eV, is highest (1.53) at +1.40 eV. Within 1.5 eV of the Fermi level it is lowest (0.54) at −0.05 eV."]}, "run_times": {"this_property": ["Our DFT code, r²SCAN single point with density of states (14 atoms, 192 k-points, 1,350-point k-mesh for the density of states, spin-polarised): 4.2 min on 16 vCPUs (AMD EPYC)."]}}